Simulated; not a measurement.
{"formula": "Sr2SnTe3", "space_group": "Immm", "property": "band gap under pressure", "method": {"name": "r²SCAN+rVV10, from cells of slightly less and more volume with the shape and atoms relaxed, at 0 K", "program": "dft", "known_error": "In our tests of r²SCAN on nine mostly stiff crystals without moments, the gap's dE/d ln V was on average 1.0 eV from the measured one and its dE/dP 7 meV per GPa, though a soft crystal's error per GPa can be many times that."}, "notes": ["The slopes leave out spin–orbit coupling, which can change them.", "The remaining notes are on the crystal's structure and ground state.", "The gap in r²SCAN+rVV10 is typically 20 to 30% too narrow, by our tests."], "caution": "Some of these results are doubtful; see the notes after them.", "structure": {"cell": {"a": 4.647, "b": 6.563, "c": 13.991}, "sites": [["Sr", "4i", 0, 0, 0.333], ["Sn", "2a", 0, 0, 0], ["Te", "2d", 0.5, 0, 0.5], ["Te", "4j", 0.5, 0, 0.1608]], "relaxed_in": "r²SCAN+rVV10", "starting_structure": "a calculated one from the Alexandria database"}, "values": {"gap_slope_with_pressure_meV_per_GPa": -29.1, "gap_slope_with_log_volume_eV": 1.14, "least_direct_gap_slope_with_log_volume_eV": 0.73, "hydrostatic_bulk_modulus_GPa": 39.2}, "ground_state": {"method": "r²SCAN+rVV10", "program": "dft", "energy_above_hull_meV_per_atom": 38, "band_gap_eV": 1.36, "band_gap_with_spin_orbit_eV": 1.3, "magnetic_order": "none"}, "notes_on_the_results": {"notes": ["With 2% less and more volume (steps of 0.02 in ln V), and the shape and atoms relaxed, the pressure changes by +0.82 and −0.75 GPa, which is a bulk modulus of 39.2 GPa. Each 1% of volume changes a by 0.35%, b by 0.33% and c by 0.32%.", "The r²SCAN+rVV10 gap changes by −24 meV when squeezed and by +22 meV when stretched, so dE/d ln V is 1.14 eV and dE/dP is −29.1 meV per GPa.", "The least direct gap changes by −15 meV when squeezed and by +14 meV when stretched, so its dE/d ln V is 0.73 eV and its dE/dP is −18.7 meV per GPa.", "A slope of under 1 eV in the volume is within the method's error, so even its sign is unsure."]}, "run_times": {"this_property": ["r²SCAN+rVV10 relaxation in a fixed cell, 6 runs (6 atoms, 200 k-points): from 6 s (1 step) to 10 s (2 steps) on 16 vCPUs (AMD EPYC), summing to 47 s.", "r²SCAN+rVV10 single point with band energies, 3 runs (6 atoms, 48 k-points): from 11 s (bands at 29 k-points) to 12 s (bands at 47 k-points) on 4 vCPUs (AMD EPYC), summing to 35 s.", "Together these used 15 vCPU-minutes."]}}